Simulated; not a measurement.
{"formula": "Ca2Rh4AuSb3", "space_group": "P-4m2", "property": "Bader charges", "method": {"name": "r²SCAN, with Bader's analysis of the density", "program": "our DFT code", "known_error": "In our tests on over 100 crystals, our DFT code's and VASP's mean charges of an element differed by 0.01 e in the median, and by about 0.3 e at most, in perchlorates, where our DFT code's match a calculation with all the electrons."}, "notes": ["Sites are numbered by element in the order of the structure's list, and are given only where an element's atoms differ by 0.05 e or more.", "A Bader charge is not an oxidation state: in a salt it's usually smaller, and in an alloy it also counts how the atoms share the space.", "Our own script averages the atoms' charges, and gives any maximum of the density on a bond between two like atoms of a non-metal or metalloid to those atoms.", "Electrons between the atoms, as in an electride, count as an atom's unless the density has a maximum there.", "The values leave out spin–orbit coupling."], "structure": {"cell": {"a": 4.327, "c": 11.038}, "sites": [["Ca", "2g", 0, 0.5, 0.2621], ["Rh", "1a", 0, 0, 0], ["Rh", "1b", 0.5, 0.5, 0], ["Rh", "2g", 0, 0.5, 0.6399], ["Au", "1c", 0.5, 0.5, 0.5], ["Sb", "1d", 0, 0, 0.5], ["Sb", "2g", 0, 0.5, 0.8674]], "relaxed_in": "r²SCAN", "starting_structure": "a calculated one from the Alexandria database"}, "values": {"mean_charges_e": {"Ca": 1.45, "Rh": -0.68, "Au": -0.56, "Sb": 0.13}, "charges_of_unlike_sites_e": {"Rh1": -0.58, "Rh2": -0.58, "Rh3": -0.78, "Sb1": 0.19, "Sb2": 0.09}, "mean_basin_volumes_Å3": {"Ca": 14.1, "Rh": 21.6, "Au": 22.1, "Sb": 23.2}}, "ground_state": {"method": "r²SCAN", "program": "our DFT code", "energy_above_hull_meV_per_atom": 76, "magnetic_order": "none"}, "run_times": {"this_property": ["Our DFT code, r²SCAN single point with Bader charges (10 atoms, 432 k-points): 42 s on 4 vCPUs (AMD EPYC)."]}}